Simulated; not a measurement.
{"formula": "Mg3CrN4", "space_group": "Pmn2_1", "property": "dielectric response", "method": {"name": "r²SCAN perturbation theory, at 0 K", "program": "dft", "known_error": "In our tests against measurements, in r²SCAN, electronic permittivities over 5, in transition metals' compounds, were typically 16% too high (12 crystals), and static ones under 20 in those compounds were 13% off (10, mostly measured at room temperature)."}, "notes": ["The indices and the reflectance, at normal incidence, hold well below the gap and above the vibrations, and the polarisability is by Clausius and Mossotti's relation. A single permittivity is a mean over directions, and the single index and the reflectance follow from the mean electronic permittivity. The principal indices are listed lowest first, and the birefringence is their spread.", "Tensors have x along a and y in the plane of a and b, and a Born tensor is that of the atom at its site's listed position, with a row for each direction of the field. An element's sites are numbered in the structure's order.", "The listed frequencies are harmonic, at Γ and transverse, with each degenerate set given once. Stability away from Γ wasn't calculated.", "The static permittivity is for a cell that keeps its shape, so it leaves out any part from a piezoelectric strain.", "The remaining notes are on the crystal's structure and ground state.", "The gap in r²SCAN is typically 20 to 30% too narrow, by our tests."], "caution": "Some of these results are doubtful; see the notes after them.", "structure": {"cell": {"a": 6.556, "b": 5.678, "c": 5.147}, "sites": [["Mg", "2a", 0, 0.1525, 0], ["Mg", "4b", 0.247, 0.3282, 0.4983], ["Cr", "2a", 0, 0.8259, 0.4885], ["N", "2a", 0, 0.1176, 0.5916], ["N", "2a", 0, 0.8214, 0.1561], ["N", "4b", 0.2215, 0.6821, 0.5934]], "relaxed_in": "r²SCAN", "starting_structure": "a calculated one from the Alexandria database"}, "values": {"static_permittivity": 11.0, "electronic_permittivity": 5.43, "ionic_permittivity": 5.53, "refractive_index": 2.33, "principal_refractive_indices": [2.281, 2.343, 2.368], "birefringence": 0.088, "reflectance_below_the_gap": 0.16, "electronic_polarisability_Å3_per_formula_unit": 13.6, "static_permittivity_tensor": [[11.4, 0, 0], [0, 9.6, 0], [0, 0, 11.9]], "electronic_permittivity_tensor": [[5.61, 0, 0], [0, 5.2, 0], [0, 0, 5.49]], "born_charges_e": [{"site": "Mg1", "mean": 2.15, "tensor": [[2.68, 0, 0], [0, 1.49, 0.13], [0, -0.66, 2.27]]}, {"site": "Mg2", "mean": 2.16, "tensor": [[1.81, -0.36, -0.34], [0.42, 2.45, 0.06], [0.55, -0.33, 2.22]]}, {"site": "Cr", "mean": 2.93, "tensor": [[3.34, 0, 0], [0, 2.48, 0.01], [0, 0.11, 2.97]]}, {"site": "N1", "mean": -2.25, "tensor": [[-1.34, 0, 0], [0, -3.68, -0.79], [0, -0.8, -1.74]]}, {"site": "N2", "mean": -2.21, "tensor": [[-1.18, 0, 0], [0, -1.02, -0.01], [0, -0.1, -4.44]]}, {"site": "N3", "mean": -2.46, "tensor": [[-3.56, 1.42, -0.88], [0.84, -2.08, 0.39], [-0.77, 0.34, -1.75]]}], "infrared_active_frequencies_cm-1": [195, 231, 231, 231, 232, 279, 300, 303, 312, 320, 346, 356, 373, 375, 389, 403, 453, 453, 459, 472, 509, 537, 539, 548, 557, 568, 569, 600, 710, 742, 772, 795, 804, 875, 878], "permittivity_that_each_adds": [0.0, 0.01, 0.02, 0.0, 0.0, 0.01, 0.05, 0.03, 0.02, 0.79, 0.39, 1.03, 0.24, 0.38, 0.22, 0.06, 0.08, 0.01, 0.01, 0.0, 0.09, 0.14, 0.07, 0.04, 0.03, 0.09, 0.01, 0.01, 0.79, 0.0, 0.49, 0.38, 0.0, 0.01, 0.0], "other_optical_frequencies_cm-1": [169, 176, 240, 290, 343, 434, 476, 563, 594, 784], "highest_polar_longitudinal_frequency_cm-1": 905}, "ground_state": {"method": "r²SCAN", "program": "dft", "energy_above_hull_meV_per_atom": 0, "magnetic_order": "none"}, "notes_on_the_results": {"notes": ["The k-mesh may be coarse for the vibrations. It wasn't refined further, since a small error in their forces would change the static permittivity by under 4%.", "Of the 5.53 that the ions add to the mean permittivity, 1.03 comes from the vibration at 356 cm⁻¹ (kinetic energy 58% Mg, 27% Cr and 14% N), 0.79 from that at 710 cm⁻¹ (67% N and 33% Cr) and 0.79 from that at 320 cm⁻¹ (60% Mg, 29% Cr and 11% N). The polar vibrations' mean frequency, weighted by what each adds and taken over inverse squares, is 418 cm⁻¹.", "The lowest optical vibration's kinetic energy is 45% Mg, 31% N and 24% Cr, and the highest one's 97% N."]}, "run_times": {"this_property": ["r²SCAN DFPT Γ-point phonons, permittivity and Born charges with their ground state (16 atoms, 72 k-points, further k-points of its own for the field's response): 35 s on 16 vCPUs (AMD EPYC)."]}}